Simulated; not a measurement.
{"formula": "RbLiAmO3", "space_group": "Cmcm", "property": "plasma frequency and Fermi velocity", "method": {"name": "r²SCAN", "program": "The DFT code and BoltzTraP2 26.3.1", "known_error": "In our tests on 28 metals, its plasma frequencies missed the measured ones by 13% in the median and were mostly too high, most of all in the magnets Fe and FeSn, at 1.7 and 2.6 times the measured."}, "notes": ["BoltzTraP2 interpolated the bands from 3656 irreducible k-points. The sums over the Fermi surface are at 300 K, without spin–orbit coupling. The plasma frequency is Drude's, unscreened. All electrons are taken to have one mean free path λ, which isn't calculated. Correlations that make electrons heavier are left out.", "In reality an actinide's 5f bands are much changed by spin–orbit coupling and by correlation, which are left out, so these figures are only a rough guide wherever those bands reach the Fermi level.", "These are the figures of the magnetic order that is given, and can change much with that order.", "The remaining notes are on the crystal's structure and ground state.", "Nearly all the compounds of Am from which the hull is built are copies of like elements' compounds, so a missing competing phase is likelier than usual.", "A partly filled 5f shell has several states in r²SCAN, and a calculation can end in one that is up to 0.1 eV per atom above the lowest, with another gap and another ranking of the magnetic orders. In our tests against measurement, r²SCAN bound trivalent americium too weakly, by about 0.8 eV for each Am atom, and tetravalent by 0.4. So it can make americium divalent where it really isn't.", "r²SCAN can give a metal moments that are too large, or that the real one lacks, and can choose the wrong order."], "caution": "Some of these results are doubtful; see the notes after them.", "structure": {"cell": {"a": 3.517, "b": 12.221, "c": 8.91}, "sites": [["Rb", "4c", 0, 0.2666, 0.25], ["Li", "4c", 0, 0.5424, 0.25], ["Am", "4a", 0, 0, 0], ["O", "4c", 0, 0.9662, 0.25], ["O", "8f", 0, 0.3948, 0.5541]], "relaxed_in": "r²SCAN", "starting_structure": "a guess, made by putting other elements into another crystal's structure, with its cell estimated from like compounds, by learned potentials and a fit to DFT's volumes"}, "values": {"plasma_frequency_eV": 2.0, "rms_fermi_velocity_1e5_m_per_s": 3.04, "resistivity_times_mean_free_path_1e-16_ohm_m2": 41.4, "lowest_plasma_frequency_eV": 0.13, "highest_plasma_frequency_eV": 2.98, "resistivity_times_mean_free_path_along_best_axis_1e-16_ohm_m2": 19.0, "resistivity_times_mean_free_path_along_worst_axis_1e-16_ohm_m2": null, "spin_polarisation_of_current_percent": 100}, "ground_state": {"method": "r²SCAN", "program": "dft", "energy_above_hull_meV_per_atom": 0, "magnetic_order": "ferromagnetic", "kind_of_order_is_decided_in_this_method": false}, "notes_on_the_results": {"notes": ["The plasma frequency is 2.98 eV along c, 1.76 along a and 0.13 along b, with a root mean square of 2.00.", "The resistivity times λ is 19.0 × 10⁻¹⁶ Ω m² along c, 50.9 along a and 4300 along b, with a harmonic mean of 41.4. A product of over 999 isn't given as a value, since it is only rough, and the k-mesh's noise can make it far too low.", "The mean plasma frequency is 2.00 eV for the majority spin and 0.00 eV for the minority spin, which add in squares. In these sums the two spins have 0.26 and 0.00 states per eV and atom. With one relaxation time, the current's spin polarisation is 100%, in favour of the majority spin.", "A plasma frequency under 0.2 eV may be mostly the k-mesh's noise.", "The remaining notes are on the crystal's structure and ground state.", "The ground state's moments on americium are the spins alone, without the orbital moments that spin–orbit coupling brings. The real moments on americium, and their order, may be quite different, or they may vanish.", "The magnetic order is undecided, since the lowest states are too close to rank with confidence.", "r²SCAN puts the filled 5f levels of americium too high and the empty ones too low, which can close a gap, and then makes its magnetic order unreliable. Such salts are usually insulators, so the real crystal may well have a gap."]}, "run_times": {"this_property": ["r²SCAN single point with band energies, 15 runs (12 atoms, 540 k-points, spin-polarised): from 28 s (bands at 320 k-points) to 2.2 min (bands at 627 k-points) on 16 vCPUs, summing to 18 min.", "BoltzTraP2, band interpolation and Boltzmann transport, 4 runs (12 atoms, 4 bands): from 2 s (197 irreducible k-points) to 7 s (1,254 irreducible k-points) on 4 vCPUs (AMD EPYC), summing to 17 s.", "BoltzTraP2, band interpolation and Boltzmann transport (12 atoms, 4 bands, 3,656 irreducible k-points): 47 s on 32 vCPUs (AMD EPYC).", "Together these used 5.2 vCPU-hours."]}}